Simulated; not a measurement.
{"formula": "Sr2AuGa3", "space_group": "Pmm2", "property": "Mössbauer parameters", "of": {"nucleus": "197Au"}, "method": {"name": "r²SCAN", "program": "dft", "known_error": "Those of linear gold(I) were 11 to 38% too small, and those of square-planar gold(III) up to 1.9 mm/s off, most of all where the measured one is near zero. These runs use the DFT code's usual PAW data, as the ground state did."}, "notes": ["The hyperfine field rests on the calculated magnetic order, leaves out its orbital and dipolar parts, which can be as large, and isn't given as a value. It has hardly been tested at this nucleus, and may be several times off.", "Spin–orbit coupling is left out, which can move the gradients at and beside Au. In our tests it moved some heavy elements' by next to nothing, and Bi's in Bi₂Se₃ by over half.", "The gradients are those of the magnetic state, whose order, uneven filling of the orbitals or slight distortion can give a site a gradient or an asymmetry that the structure's symmetry forbids.", "The line was fitted to shifts from −1.47 to +2.45 mm/s, so one outside that range may be further off."], "caution": "The crystal's structure or ground state is in some doubt; see the notes after the results.", "structure": {"cell": {"a": 4.528, "b": 4.369, "c": 7.765}, "sites": [["Sr", "1a", 0, 0, 0], ["Sr", "1b", 0, 0.5, 0.4965], ["Au", "1c", 0.5, 0, 0.3359], ["Ga", "1c", 0.5, 0, 0.6709], ["Ga", "1d", 0.5, 0.5, 0.1585], ["Ga", "1d", 0.5, 0.5, 0.8306]], "relaxed_in": "r²SCAN", "starting_structure": "a calculated one from the Alexandria database"}, "values": {"sites": {"Au": {"isomer_shift_mm_per_s": null, "quadrupole_splitting_mm_per_s": 4.24, "Vzz_1e21_V_per_m2": 38.0, "asymmetry": 0.56, "Vzz_axis": "along a", "contact_hyperfine_field_T": null}}}, "ground_state": {"method": "r²SCAN", "program": "dft", "energy_above_hull_meV_per_atom": 18, "magnetic_order": "antiferromagnetic"}, "notes_on_the_results": {"notes": ["The parameters are for atoms at rest. Velocities are for the γ ray of 77.3 keV. The splitting has the sign of eQVzz, for the ground level's tabulated quadrupole moment Q of +547 mb (Stone, IAEA, INDC(NDS)-0833, 2021).", "At Au the isomer shift comes out as +5.11 mm/s.", "At Au the calculation gives a contact hyperfine field of size 0.6 T.", "By Löwdin's projections in the DFT code, Au's d orbitals hold 9.61 electrons, and dxy + dx²−y² − (dxz + dyz)/2 − dz² is −0.06, with z along the axis of Vzz. These counts move charge from anions to cations, so they compare only between sites with like neighbours, and to about 0.03 electron. A positive imbalance makes Vzz more positive, but uneven p orbitals, which aren't counted, often outweigh it.", "The isomer shift is against a source in Pt, from the density at the nucleus by a straight line that is fitted to the measured shifts of 12 sites. It misses those by nearly a fifth of their range, so the shift isn't given as a value.", "The remaining notes are on the crystal's structure and ground state.", "Only some starts reach its moments, and DFT often gives such a metal moments that the real one lacks, so this one's may not be real."]}, "run_times": {"this_property": ["r²SCAN single point with electric field gradients (12 atoms, 600 k-points, spin-polarised): 63 s on 16 vCPUs (Intel Xeon).", "r²SCAN single point with electric field gradients on a coarser k-mesh as a check (12 atoms, 288 k-points, spin-polarised): 78 s on 4 vCPUs (Intel Xeon).", "r²SCAN single point (12 atoms, 288 k-points, spin-polarised): 59 s on 16 vCPUs (AMD EPYC).", "Together these used 38 vCPU-minutes."]}}